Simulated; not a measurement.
{"fragment": "BHCl2", "formula": "BHCl2", "face": "Ni(111)", "about": "Part of a network of reactions for the thermal atomic layer deposition of Ni on itself. The slab was cut from the crystal at rev-vdW-DF2's lattice (a = 3.497 Å), and is 6.1 Å thick, with its lowest 50% of atoms held. It's a magnet in rev-vdW-DF2, with up to 0.7 μB on an atom, and the learned potentials that proposed its structures take no spin. In rev-vdW-DF2's tests of this slab with Cl, CO and an adatom, a finer k-mesh than the energies' moved an energy of adsorption by up to 0.01 eV (0.8%), a wider cell (where the site was the same) by 0.007 eV (0.4%), and more held layers by 0.01 eV (0.6%), where the percentages are of those energies' mean size. r²SCAN+rVV10 makes the clean slab a stronger magnet than rev-vdW-DF2 does (0.81 μB an atom against 0.65), and can stand apart on it: counted from CH₄ and H₂, it puts a C atom 0.48 eV higher, against at most 0.13 on the pure metals without spin.", "method": "Plane-wave PAW DFT. rev-vdW-DF2 made the structures and vibrations, from starts that learned potentials proposed, and r²SCAN+rVV10, optB88-vdW and RPBE are single points on those structures. optB88-vdW is close kin to rev-vdW-DF2, so their agreement shows little, and RPBE has no dispersion, so it binds large fragments too weakly. A star marks what is adsorbed. Each fragment is alone in its cell on a clean face, where a film that grows is crowded and rough. Energies are electronic, with no zero-point energy unless they say so. The slab is Ni64, with its lowest 32 atoms held, in a cell of 0.85 nm² by 22.5 Å, with a dipole correction. Its k-mesh is 2×2 shifted for structures and 3×3 shifted for energies, which are extrapolated from a Gaussian smearing of 0.2 eV. Each energy had a search for lower electronic states. rev-vdW-DF2's also tested for a magnet, and the other methods have spin only where it found one. Free molecules and solids were relaxed in rev-vdW-DF2 too, in cells and meshes of their own, and each method has one cutoff for them and the slab. Atoms count as bonded within 1.22 times the sum of their covalent radii plus 0.1 Å, and hollows of different stacking aren't told apart. Wavenumbers are with the slab held still, so by the reduced mass the stretch of a bond to one of its atoms is too low, by up to about half where that atom is much the lighter.", "search": "The learned potential PET-MAD relaxed 112 starts, which were made by docking it at random sites. It then tried 64 changes to the lowest. Another learned potential relaxed 144 more starts. DFT relaxed 4 of the proposed structures.", "known_errors": ["Against 9 binding energies of H, O and small molecules on Ru, Rh and Ir, derived from measurements, the mean absolute error was 0.33 eV (29% of the mean size) in rev-vdW-DF2, 0.49 (43%) in r²SCAN+rVV10, 0.33 (29%) in optB88-vdW and 0.29 (25%) in RPBE. In rev-vdW-DF2, all of them were too strong. RPBE's error is mostly that of NH₃ and two alkanes, which it binds too weakly or not at all. In rev-vdW-DF2, 7 differences between them of over 0.2 eV (0.61 on average) were 25% off, and 100% had the right sign. So rev-vdW-DF2 missed our pass mark (0.2 eV and 25%, with differences under 50% off and 85% right in sign). Trends between faces are barely tested. No measured case had a halogen, a precursor or a large ligand, or was on Mo or a compound.", "A random 75 early fragments were searched again, about three times as hard and from another seed. In rev-vdW-DF2 that found a state over 0.1 eV lower (3% of a mean formation energy) in 6 of them, by at most 0.8 eV. The larger ones among them had had about 50 to 65 starts on PET-MAD, where later ones have 112."], "first_starts_that_became_something_else_on_PET-MAD": {"BHCl* + Cl*": 9, "BCl* + Cl* + H*": 8, "BCl2* + H*": 8, "BH* + 2 Cl*": 1}, "adsorption_energy_eV": {"reaction": "BHCl2(g) → BHCl2*", "rev-vdW-DF2": -1.52, "r²SCAN+rVV10": -1.91, "optB88-vdW": -1.43, "RPBE": -0.44, "range": "1.47 eV, 111% of their mean size (0.48 eV without RPBE)", "signs": "agree"}, "formation_energy_eV": {"reaction": "2 HCl(g) + BH3(g) → BHCl2* + 2 H2(g)", "rev-vdW-DF2": -3.3, "r²SCAN+rVV10": -3.69, "optB88-vdW": -3.21, "RPBE": -2.06, "range": "1.63 eV, 53% of their mean size (0.48 eV without RPBE)", "signs": "agree"}, "desorption": {"about": "Whole, by detailed balance with an ideal gas, assuming that every collision sticks with no barrier, on 15 sites a nm². It may react sooner. The adsorbate's atoms vibrate harmonically on a rigid slab, with imaginary modes and those under 50 cm⁻¹ raised to that, which understates the entropy of what is loosely bound.", "°C": [200, 300, 400], "rev-vdW-DF2_zero_point_change_on_adsorbing_eV": -0.01, "free_energy_of_adsorption_at_10_Pa_eV": {"rev-vdW-DF2": [-0.26, -0.01, 0.25], "r²SCAN+rVV10": [-0.66, -0.4, -0.15], "optB88-vdW": [-0.17, 0.09, 0.34], "RPBE": [0.81, 1.07, 1.32]}, "log10_rate_constant_per_s": {"rev-vdW-DF2": [1.1, 3.8, 5.7], "r²SCAN+rVV10": [-3.1, 0.4, 2.7], "optB88-vdW": [2.1, 4.7, 6.4], "RPBE": [12.6, 13.3, 13.8], "range": [15.7, 12.9, 11.1], "range_without_RPBE": [5.2, 4.3, 3.7]}}, "in_rev-vdW-DF2": {"bonded": "Cl to 1 Ni (×2); B to 3 Ni; H to 1 Ni", "bonds_to_the_slab_Å": {"Cl1–Ni(s)": [2.35], "B2–Ni(s)": [2.02, 2.16, 2.17], "H3–Ni(s)": [1.65], "Cl4–Ni(s)": [2.35]}, "own_bonds_Å": {"Cl1–B2": 1.87, "B2–H3": 1.3, "B2–Cl4": 1.87}, "bader_charge_e": -0.4, "bader_charges_e": {"Cl1": -0.58, "B2": 1.17, "H3": -0.41, "Cl4": -0.58}, "work_function_eV": {"clean": 5.33, "with_it": 5.1}, "d_band_centre_of_the_bonded_atoms_when_clean_eV": -1.46, "moment_of_the_cell_μB": {"clean": 41.45, "with_it": 40.82}, "largest_move_of_a_slab_atom_Å": 0.11, "wavenumbers_cm-1": "48 84 98 151 172 259 380 581 598 776 1235 1825", "poses_and_their_eV_above_it_on_the_structures_mesh": [["Cl to 1 Ni (×2); B to 3 Ni; H to 1 Ni", 0.0], ["Cl to 1 Ni (×2); B to 2 Ni; H to 1 Ni", 0.13]], "structure_Å": "Cl1 0.00 0.00 2.43; B2 -1.54 -0.70 1.62; H3 -1.54 -2.00 1.74; Cl4 -3.08 0.00 2.43; Ni(s) -0.28 0.20 0.11; Ni(s) -1.54 -2.00 0.09; Ni(s) -2.80 0.20 0.11"}, "run_times": ["a search for a fragment's poses with the learned potential PET-MAD (68 atoms): 793 s on 16 vCPUs (Intel Xeon).", "relaxations with a learned potential, and not DFT (68 atoms): 15 s on one shared H100.", "rev-vdW-DF2 relaxation of a slab, 5 runs (64 to 68 atoms): 78 to 478 s each on 16 vCPUs (AMD EPYC, Intel Xeon).", "rev-vdW-DF2 single point on a slab, with a search for lower electronic states, 3 runs (64 to 68 atoms): 145 to 347 s each on 16 vCPUs (AMD EPYC, Intel Xeon).", "r²SCAN+rVV10 single point on a slab, with a search for lower electronic states, 2 runs (64 to 68 atoms): 550 to 1,186 s each on 16 vCPUs (Intel Xeon).", "optB88-vdW single point on a slab, with a search for lower electronic states, 2 runs (64 to 68 atoms): 158 to 184 s each on 16 vCPUs (AMD EPYC).", "RPBE single point on a slab, with a search for lower electronic states, 2 runs (64 to 68 atoms): 148 to 316 s each on 16 vCPUs (AMD EPYC, Intel Xeon).", "rev-vdW-DF2 force constants of an adsorbate by finite differences in the DFT code (68 atoms): 431 s on 16 vCPUs (AMD EPYC)."]}